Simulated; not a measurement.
{"formula": "SrAgW2O8", "space_group": "P-1", "property": "lattice thermal conductivity", "of": {"temperature_K": 300}, "method": {"name": "harmonic phonons by finite displacements in r²SCAN", "program": "Our DFT code for the forces and phonopy 4.13 for the interpolation, with our own scripts for the force constants and sums", "known_error": "In our tests of r²SCAN, 11 of 136 crystals with a measured structure had an imaginary mode, and in 7 crystals whose lowest mode was at 20i to 73i cm⁻¹, VASP's lay within 9 cm⁻¹ of it."}, "notes": ["Wavevectors q are in the reciprocal axes of the conventional cell.", "The values leave out spin–orbit coupling.", "The remaining notes are on the crystal's structure and ground state.", "r²SCAN can choose the wrong magnetic order, or give one to a crystal that really has none."], "caution": "The crystal's structure or ground state is in some doubt; see the notes after the results.", "values": {"conductivity_W_per_m_K": null}, "structure": {"cell": {"a": 4.992, "b": 6.269, "c": 6.239, "alpha": 68.28, "beta": 89.06, "gamma": 69.02}, "sites": [["Ag", "1a", 0, 0, 0], ["Sr", "1f", 0.5, 0, 0.5], ["W", "2i", 0.2526, 0.4841, 0.831], ["O", "2i", 0.1312, 0.3187, 0.1751], ["O", "2i", 0.2343, 0.2253, 0.7769], ["O", "2i", 0.2946, 0.6813, 0.5599], ["O", "2i", 0.3541, 0.6919, -0.0003]], "relaxed_in": "r²SCAN", "starting_structure": "a calculated one from the Alexandria database"}, "ground_state": {"method": "r²SCAN", "program": "our DFT code", "energy_above_hull_meV_per_atom": 41, "magnetic_order": "antiferromagnetic"}, "notes_on_the_results": {"notes": ["No conductivity was calculated, since the Boltzmann equation needs every phonon to be real.", "There are imaginary modes at 1 of the 8 wavevectors that were calculated. The lowest calculated mode is 18i cm⁻¹ at q = (1/2, 1/2, 1/2). It has 38% of its kinetic energy on Sr, 30% on W and 27% on O. So the crystal would probably distort at 0 K, unless zero-point motion prevents it. Heat can make such a structure stable, which harmonic phonons can't show. The interpolation between the waves goes down to 33i cm⁻¹, which may be its own error.", "The remaining notes are on the crystal's structure and ground state.", "Without a U, the gap in r²SCAN of a compound with moments on an open d shell can be several times too narrow."]}, "run_times": {"this_property": ["Our DFT code, r²SCAN single point, 178 runs (spin-polarised): from 50 s (24 atoms, 192 k-points) to 4.0 min (48 atoms, 96 k-points) on 16 vCPUs (AMD EPYC), summing to 6.0 h.", "Our DFT code, PBEsol+U single point, 4 runs (24 atoms, spin-polarised): from 10 s (32 k-points) to 23 s (144 k-points) on 16 vCPUs (AMD EPYC), summing to 66 s.", "Our DFT code, PBEsol+U single point, 2 runs (24 atoms, 18 k-points, spin-polarised, light settings): 14 to 19 s each on 4 vCPUs (AMD EPYC).", "Our DFT code, PBEsol+U search for the lowest filling of the orbitals, 2 runs (24 atoms, 12 k-points, spin-polarised, light settings): 16 to 17 s each on 4 vCPUs (AMD EPYC).", "Our DFT code, PBEsol+U relaxation (24 atoms, 75 k-points, spin-polarised, 8 steps): 31 s on 16 vCPUs (AMD EPYC).", "Our DFT code, PBEsol+U single point with band energies, 2 runs (24 atoms, 120 k-points, spin-polarised): 27 s (bands at 60 k-points) and 43 s (bands at 230 k-points) on 16 vCPUs (AMD EPYC).", "Our DFT code, PBEsol+U DFPT permittivity and Born charges with their ground state (24 atoms, 120 k-points, 168-point k-mesh for the density and further k-points of its own for the field's response, spin-polarised): 4.8 min on 32 vCPUs (AMD EPYC).", "phonopy, phonon spectrum and thermal properties from given force constants (12 atoms): 15 s on 4 vCPUs (Intel Xeon).", "phonopy, phonon density of states from given force constants (12 atoms): 7 s on 4 vCPUs (Intel Xeon).", "Together these used 100 vCPU-hours."]}}